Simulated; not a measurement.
{"case": "P in place of As at the interface of Al₀.₅Ga₀.₅As on GaAs(001)", "method": "The results below are calculated by density functional theory, and not measured. Each follows the name of its functional. The learned potential PET-MAD relaxed 71 starting structures. From its lowest, r²SCAN in our DFT code (PAW, 500 eV, Gaussian smearing of 0.1 eV) relaxed 6 to 0.02 eV/Å on a shifted 3×3 k-mesh, and gave the listed sites' values on 5×5. The cell keeps the clean superlattice's size. HSE06, also in our DFT code, ran on the whole cell at r²SCAN's structures. Its value is its difference from r²SCAN on 2×2, added to r²SCAN's. Taking that on 2×2 with another shift instead moves the energies and shifts that are given by up to 0.01 eV. Band edges are the bulk crystal's in the same functional, placed in the cell by the potential at its atoms. For the lower density, only each region's lowest site, and any undistorted rival of a distorted one, were relaxed again by r²SCAN in a wider cell, with spin where they had it and values on 3×3. The meshes leave a change of under about 0.03 eV between the densities unresolved. A site has spin only where a moment is given. Nothing has spin–orbit coupling.", "check_against_measurements": "Eight partition energies, of B, P and As between Si or Ge and SiGe and of Be and Zn at junctions on GaAs and InP, were compared with values worked out from measured concentrations, after scaling to the measured alloy where that differed. r²SCAN had the preferred side right in all eight and missed them by 0.05 eV (root mean square), and HSE06 by 0.07 eV, against 0.12 eV for guessing no preference. Arsenic was tested only against Ge, and the values on Si are means over two ordered alloys, of which that with 25% Ge gave P no preference. No measurement tested the segregation energies to the interface itself, the shifts, the offsets, any interstitial, any other dopant or host, or any other sort of junction.", "numerical_checks": "In 13 cases at such junctions, r²SCAN single points in VASP came within 0.02 eV of our DFT code's for one segregation energy each and any shift, and a finer k-mesh moved those by up to 0.02 eV. A longer search found no lower site for that energy. In eight more, with Li, Na, Cu, Br, Tl, Pb, Sc and Cd, r²SCAN in VASP came within 0.03 eV.", "limits": "This is one ordered interface at 0 K, with one dopant atom in each cell. It has no steps, dislocations, vacancies, clusters or second phases, which can dominate a real sample, and nothing tests whether so much of the dopant would dissolve.", "interface": "Calculated figures here are r²SCAN's, unless another method is named. The cell is a coherent (001) superlattice of 28 Å of GaAs and 28 Å of Al₀.₅Ga₀.₅As, in the zinc-blende structure, at r²SCAN's lattice constant of GaAs (a = 5.667 Å). The Al₀.₅Ga₀.₅As is compressed by 0.1% in the plane. The Al₀.₅Ga₀.₅As is an ordered stand-in for the random alloy, in which every As has two Al and two Ga neighbours. Its cations have the CuAu order, along an axis in the interface's plane. The two crystals share a plane of As at each interface, which is counted with the crystal below it. The atoms and the period were relaxed in r²SCAN from the ideal lattice's sites. No intermixed or stepped interface was tried, and there are no dislocations.", "definitions": "The segregation energy is that of the cell with P on the lowest site found at the interface, less that with it on the lowest found in one side's interior, both in place of As. It is negative where the dopant prefers the interface, which reaches from about 3.5 Å under the boundary to 3.6 Å over it. The boundary is the height at which GaAs, below, meets Al₀.₅Ga₀.₅As. The energies in sites count from that lowest site at the interface. Every cell is neutral and has one dopant, so in an interior too the dopants form a sheet. Its carriers can pass to the other side, 1 to 2 nm away, so that reference isn't a bulk crystal's at a set Fermi level. The shift is the rise that the dopant gives to the bands of Al₀.₅Ga₀.₅As against those of GaAs, from the electrostatic potential at each side's deep atoms, followed along its slope to the boundary. Only one of the cell's two interfaces is doped. An offset is the edge of Al₀.₅Ga₀.₅As less that of GaAs. It wasn't tried in place of Ga or Al or as an interstitial, where it may lie lower.", "dopant_density_in_1e14_per_cm2": 1.56, "segregation_energy_eV": {"from the interior of GaAs": {"r2SCAN": -0.06, "HSE06": -0.06}, "from the interior of Al₀.₅Ga₀.₅As": {"r2SCAN": 0.0, "HSE06": 0.0}}, "band_offset_shift_eV": {"r2SCAN": 0.0, "HSE06": 0.0}, "lowest_site_at_the_interface": {"relaxed_in": "r2SCAN", "place": "the second atomic layer of Al₀.₅Ga₀.₅As", "sort": "in place of As", "height_over_the_boundary_A": 2.8, "neighbours": "2 Al at 2.39 Å and 2 Ga at 2.40 Å", "replaces_atom": 85}, "partition_energy_eV": {"inside Al₀.₅Ga₀.₅As less inside GaAs": {"r2SCAN": -0.06, "HSE06": -0.06}}, "band_offsets_eV": {"r2SCAN": {"clean": {"valence": -0.25, "conduction": 0.26}, "doped": {"valence": -0.25, "conduction": 0.26}}, "HSE06": {"clean": {"valence": -0.25, "conduction": 0.24}, "doped": {"valence": -0.25, "conduction": 0.24}}}, "at_a_lower_density_in_r2SCAN": {"dopant_density_in_1e14_per_cm2": 0.78, "segregation_energy_eV": {"from the interior of GaAs": -0.06, "from the interior of Al₀.₅Ga₀.₅As": 0.0}, "band_offset_shift_eV": 0.0, "neighbours_at_the_interface": "2 Al at 2.39 Å and 2 Ga at 2.39 Å"}, "sites": [{"relaxed_in": "r2SCAN", "place": "the interior of GaAs", "sort": "in place of As", "height_over_the_boundary_A": -14.2, "neighbours": "4 Ga at 2.39 Å", "replaces_atom": 37, "counts_as_the_interface": false, "energy_eV": {"r2SCAN": 0.06, "HSE06": 0.06}}, {"relaxed_in": "r2SCAN", "place": "the seventh atomic layer of GaAs", "sort": "in place of As", "height_over_the_boundary_A": -8.5, "neighbours": "4 Ga at 2.39 Å", "replaces_atom": 53, "counts_as_the_interface": false, "energy_eV": {"r2SCAN": 0.06}}, {"relaxed_in": "r2SCAN", "place": "the third atomic layer of GaAs", "sort": "in place of As", "height_over_the_boundary_A": -2.8, "neighbours": "4 Ga at 2.39 Å", "replaces_atom": 69, "counts_as_the_interface": true, "energy_eV": {"r2SCAN": 0.06}, "band_offset_shift_eV": {"r2SCAN": 0.0}}, {"relaxed_in": "r2SCAN", "place": "the first atomic layer of GaAs", "sort": "in place of As", "height_over_the_boundary_A": 0.0, "neighbours": "1 Al at 2.39 Å and 3 Ga at 2.39 Å", "replaces_atom": 77, "counts_as_the_interface": true, "energy_eV": {"r2SCAN": 0.03, "HSE06": 0.03}, "band_offset_shift_eV": {"r2SCAN": 0.0, "HSE06": 0.0}}, {"relaxed_in": "r2SCAN", "place": "the second atomic layer of Al₀.₅Ga₀.₅As", "sort": "in place of As", "height_over_the_boundary_A": 2.8, "neighbours": "2 Al at 2.39 Å and 2 Ga at 2.40 Å", "replaces_atom": 85, "counts_as_the_interface": true, "energy_eV": {"r2SCAN": 0.0, "HSE06": 0.0}, "band_offset_shift_eV": {"r2SCAN": 0.0, "HSE06": 0.0}}, {"relaxed_in": "r2SCAN", "place": "the interior of Al₀.₅Ga₀.₅As", "sort": "in place of As", "height_over_the_boundary_A": 14.2, "neighbours": "2 Al at 2.39 Å and 2 Ga at 2.39 to 2.40 Å", "replaces_atom": 117, "counts_as_the_interface": false, "energy_eV": {"r2SCAN": 0.0, "HSE06": 0.0}}], "change_in_an_electrons_potential_energy": {"about": "In r²SCAN, with the dopant on that lowest site: the median over the other atoms in slices of 4 Å, against the deep atoms of GaAs.", "height_over_the_boundary_A": [-26, -22, -18, -14, -10, -6, -1, 2, 6, 10, 14, 18, 22, 26, 28], "eV": [0.0, 0.0, 0.0, 0.0, 0.0, 0.0, 0.0, 0.0, 0.0, 0.0, 0.0, 0.0, 0.0, 0.0, 0.0]}, "structures": {"about": "Cartesian positions in Å, both relaxed in r²SCAN. The doped one has the lowest site at the interface, and began from PET-MAD's relaxed structure. Atoms count from 1.", "cell": [[8.0147, 0.0, 0.0], [0.0, 8.0147, 0.0], [0.0, 0.0, 56.7324]], "boundary_z": 27.62, "clean": ["Ga 0.001 0.000 0.704", "Ga 4.008 4.008 0.704", "Ga 4.007 0.001 0.701", "Ga 0.001 4.008 0.701", "As 2.005 0.001 2.119", "As 6.013 4.009 2.119", "As 6.011 -0.002 2.119", "As 2.004 4.005 2.119", "Ga 2.004 2.003 3.536", "Ga 6.013 6.011 3.536", "Ga 2.005 6.011 3.534", "Ga 6.011 2.003 3.533", "As 4.008 2.004 4.951", "As 0.002 6.010 4.951", "As 4.009 6.010 4.951", "As 0.000 2.002 4.951", "Ga 0.001 -0.001 6.368", "Ga 4.008 4.007 6.368", "Ga 4.008 0.000 6.367", "Ga 0.001 4.006 6.367", "As 2.005 0.000 7.784", "As 6.012 4.008 7.785", "As 6.012 0.000 7.784", "As 2.005 4.006 7.784", "Ga 2.004 2.003 9.201", "Ga 6.012 6.011 9.202", "Ga 2.005 6.011 9.200", "Ga 6.010 2.004 9.200", "As 4.008 2.005 10.618", "As 0.001 6.011 10.617", "As 4.008 6.012 10.618", "As -0.001 2.004 10.617", "Ga -0.001 0.000 12.034", "Ga 4.007 4.008 12.035", "Ga 4.006 0.001 12.034", "Ga 0.000 4.008 12.034", "As 2.003 0.002 13.451", "As 6.010 4.010 13.451", "As 6.010 0.003 13.450", "As 2.003 4.009 13.451", "Ga 2.001 2.006 14.867", "Ga 6.009 6.014 14.867", "Ga 2.002 6.013 14.868", "Ga 6.008 2.006 14.867", "As 4.005 2.007 16.284", "As -0.002 6.013 16.284", "As 4.006 6.014 16.284", "As -0.003 2.006 16.284", "Ga -0.002 0.002 17.700", "Ga 4.005 4.010 17.701", "Ga 4.004 0.003 17.701", "Ga -0.003 4.010 17.700", "As 2.000 0.003 19.118", "As 6.008 4.011 19.118", "As 6.008 0.004 19.117", "As 2.000 4.010 19.117", "Ga 2.001 2.007 20.535", "Ga 6.008 6.015 20.534", "Ga 2.001 6.014 20.534", "Ga 6.008 2.007 20.534", "As 4.004 2.006 21.951", "As -0.003 6.013 21.950", "As 4.004 6.014 21.951", "As -0.003 2.007 21.951", "Ga -0.002 0.002 23.366", "Ga 4.005 4.010 23.366", "Ga 4.005 0.002 23.368", "Ga -0.003 4.010 23.368", "As 2.000 0.000 24.783", "As 6.007 4.008 24.783", "As 6.011 0.001 24.783", "As 2.003 4.008 24.783", "Ga 2.004 2.004 26.198", "Ga 6.011 6.012 26.198", "Ga 2.004 6.011 26.201", "Ga 6.012 2.004 26.201", "As 4.006 2.003 27.619", "As -0.002 6.011 27.619", "As 4.009 6.009 27.619", "As 0.003 2.003 27.619", "Al 0.002 -0.001 29.036", "Al 4.009 4.006 29.037", "Ga 4.009 -0.001 29.037", "Ga 0.001 4.007 29.036", "As 2.002 -0.002 30.456", "As 6.010 4.006 30.456", "As 6.015 -0.003 30.457", "As 2.007 4.004 30.457", "Al 2.006 2.000 31.876", "Al 6.012 6.009 31.876", "Ga 2.005 6.008 31.878", "Ga 6.013 2.002 31.878", "As 4.007 2.003 33.297", "As -0.002 6.010 33.297", "As 4.012 6.006 33.297", "As 0.006 1.998 33.297", "Al 0.002 -0.003 34.717", "Al 4.009 4.004 34.717", "Ga 4.010 -0.003 34.718", "Ga 0.001 4.005 34.717", "As 2.003 -0.001 36.137", "As 6.010 4.007 36.137", "As 6.016 -0.005 36.137", "As 2.008 4.002 36.137", "Al 2.005 2.001 37.557", "Al 6.012 6.008 37.557", "Ga 2.005 6.008 37.557", "Ga 6.012 2.001 37.558", "As 4.006 2.004 38.977", "As -0.002 6.011 38.977", "As 4.011 6.006 38.978", "As 0.004 1.999 38.977", "Al 0.000 -0.002 40.397", "Al 4.007 4.005 40.398", "Ga 4.007 -0.002 40.398", "Ga 0.000 4.005 40.397", "As 2.001 0.001 41.818", "As 6.008 4.009 41.818", "As 6.013 -0.004 41.818", "As 2.006 4.003 41.817", "Al 2.002 2.002 43.238", "Al 6.010 6.010 43.238", "Ga 2.002 6.010 43.238", "Ga 6.010 2.003 43.238", "As 4.003 2.006 44.658", "As -0.004 6.013 44.658", "As 4.008 6.008 44.658", "As 0.001 2.001 44.658", "Al -0.003 0.000 46.078", "Al 4.004 4.007 46.078", "Ga 4.004 0.000 46.078", "Ga -0.003 4.007 46.078", "As 1.998 0.004 47.498", "As 6.005 4.011 47.498", "As 6.011 -0.001 47.498", "As 2.003 4.006 47.498", "Al 2.001 2.005 48.918", "Al 6.008 6.012 48.918", "Ga 2.001 6.012 48.918", "Ga 6.008 2.005 48.918", "As 4.002 2.008 50.338", "As -0.005 6.015 50.338", "As 4.007 6.010 50.338", "As 0.000 2.002 50.338", "Al -0.002 0.001 51.759", "Al 4.005 4.009 51.759", "Ga 4.006 0.002 51.757", "Ga -0.002 4.008 51.757", "As 2.001 0.003 53.178", "As 6.008 4.012 53.178", "As 6.010 0.000 53.179", "As 2.003 4.006 53.179", "Al 2.003 2.005 54.598", "Al 6.010 6.013 54.598", "Ga 2.003 6.012 54.599", "Ga 6.010 2.006 54.599", "As 4.005 2.007 56.016", "As -0.002 6.013 56.016", "As 4.008 6.010 56.016", "As 0.000 2.003 56.016"], "doped": ["Ga 0.000 0.001 0.700", "Ga 4.008 4.008 0.700", "Ga 4.008 0.001 0.698", "Ga 0.000 4.008 0.698", "As 2.005 0.002 2.117", "As 6.012 4.009 2.117", "As 6.011 -0.001 2.117", "As 2.004 4.006 2.117", "Ga 2.004 2.004 3.536", "Ga 6.011 6.012 3.536", "Ga 2.004 6.012 3.533", "Ga 6.011 2.004 3.533", "As 4.008 2.004 4.953", "As 0.001 6.012 4.953", "As 4.007 6.011 4.953", "As 0.000 2.004 4.953", "Ga 0.000 0.000 6.371", "Ga 4.008 4.008 6.371", "Ga 4.008 0.000 6.371", "Ga 0.000 4.008 6.370", "As 2.004 0.001 7.789", "As 6.011 4.008 7.789", "As 6.011 0.000 7.789", "As 2.004 4.008 7.789", "Ga 2.004 2.004 9.207", "Ga 6.011 6.011 9.207", "Ga 2.004 6.011 9.207", "Ga 6.011 2.004 9.207", "As 4.008 2.004 10.625", "As 0.000 6.011 10.625", "As 4.008 6.011 10.625", "As 0.000 2.004 10.625", "Ga 0.000 0.000 12.043", "Ga 4.008 4.008 12.043", "Ga 4.008 0.000 12.043", "Ga 0.000 4.008 12.043", "As 2.004 0.000 13.461", "As 6.011 4.008 13.462", "As 6.011 0.000 13.461", "As 2.004 4.008 13.461", "Ga 2.004 2.004 14.879", "Ga 6.011 6.012 14.880", "Ga 2.004 6.012 14.879", "Ga 6.011 2.004 14.880", "As 4.007 2.003 16.297", "As 0.001 6.012 16.297", "As 4.007 6.012 16.297", "As 0.001 2.004 16.297", "Ga 0.001 0.000 17.716", "Ga 4.007 4.008 17.714", "Ga 4.007 0.000 17.717", "Ga 0.001 4.008 17.715", "As 2.004 0.000 19.137", "As 6.011 4.008 19.132", "As 6.011 0.000 19.133", "As 2.004 4.008 19.133", "Ga 2.004 2.006 20.554", "Ga 6.011 6.011 20.550", "Ga 2.004 6.009 20.554", "Ga 6.011 2.005 20.550", "As 4.010 2.006 21.970", "As -0.002 6.009 21.970", "As 4.010 6.010 21.970", "As -0.002 2.007 21.970", "Ga 0.000 0.001 23.382", "Ga 4.013 4.008 23.391", "Ga 4.008 0.001 23.385", "Ga -0.006 4.008 23.393", "As 2.002 0.000 24.798", "As 6.010 4.007 24.823", "As 6.013 0.001 24.801", "As 2.005 4.008 24.800", "Ga 2.003 2.004 26.213", "Ga 6.012 6.024 26.231", "Ga 2.003 6.012 26.216", "Ga 6.012 1.991 26.234", "As 3.997 1.996 27.643", "As 0.007 6.023 27.644", "As 4.000 6.020 27.643", "As 0.011 1.994 27.644", "Al 0.047 0.001 29.083", "Al 4.004 4.008 29.043", "Ga 3.964 0.000 29.078", "Ga 0.003 4.009 29.042", "P 2.005 -0.002 30.459", "As 6.009 4.008 30.458", "As 6.013 0.000 30.455", "As 2.005 4.007 30.460", "Al 2.003 1.958 31.833", "Al 6.011 6.015 31.872", "Ga 2.003 6.053 31.839", "Ga 6.011 2.001 31.875", "As 3.993 1.998 33.275", "As 0.006 6.023 33.276", "As 4.001 6.018 33.276", "As 0.013 1.993 33.275", "Al 0.001 0.001 34.705", "Al 3.997 4.007 34.687", "Ga 4.007 0.001 34.705", "Ga 0.013 4.007 34.687", "As 2.001 0.003 36.125", "As 6.010 4.010 36.100", "As 6.013 -0.001 36.122", "As 2.007 4.006 36.121", "Al 2.004 2.005 37.542", "Al 6.011 6.006 37.534", "Ga 2.004 6.011 37.542", "Ga 6.011 2.010 37.534", "As 4.007 2.009 38.959", "As -0.005 6.012 38.959", "As 4.012 6.007 38.959", "As 0.001 2.004 38.960", "Al -0.001 0.001 40.378", "Al 4.008 4.008 40.382", "Ga 4.010 0.001 40.379", "Ga 0.000 4.008 40.382", "As 2.002 0.003 41.798", "As 6.009 4.011 41.804", "As 6.014 -0.002 41.802", "As 2.006 4.006 41.802", "Al 2.004 2.003 43.222", "Al 6.011 6.012 43.224", "Ga 2.004 6.013 43.222", "Ga 6.011 2.004 43.224", "As 4.005 2.006 44.644", "As -0.002 6.015 44.644", "As 4.010 6.010 44.644", "As 0.003 2.001 44.644", "Al 0.001 0.001 46.065", "Al 4.007 4.008 46.065", "Ga 4.008 0.001 46.065", "Ga 0.001 4.008 46.064", "As 2.002 0.003 47.486", "As 6.009 4.010 47.485", "As 6.014 -0.002 47.486", "As 2.006 4.005 47.486", "Al 2.004 2.004 48.907", "Al 6.011 6.011 48.907", "Ga 2.004 6.012 48.907", "Ga 6.011 2.004 48.907", "As 4.006 2.007 50.328", "As -0.002 6.015 50.328", "As 4.010 6.008 50.328", "As 0.003 2.001 50.328", "Al 0.000 0.001 51.751", "Al 4.008 4.008 51.751", "Ga 4.008 0.001 51.748", "Ga 0.000 4.008 51.748", "As 2.003 0.003 53.171", "As 6.011 4.010 53.171", "As 6.012 -0.002 53.171", "As 2.005 4.006 53.171", "Al 2.004 2.004 54.592", "Al 6.011 6.012 54.592", "Ga 2.004 6.012 54.592", "Ga 6.011 2.004 54.592", "As 4.007 2.006 56.011", "As 0.000 6.013 56.011", "As 4.009 6.010 56.011", "As 0.001 2.003 56.011"]}, "run_times": ["r²SCAN relaxation in our DFT code, 7 runs (160 atoms): 239 to 455 s each on 16 vCPUs (AMD EPYC).", "search of the dopant's sites with the learned potential PET-MAD (160 atoms): 179 s on 16 vCPUs (AMD EPYC).", "r²SCAN single point in our DFT code, 5 runs (160 to 320 atoms): 179 to 442 s each on 32 vCPUs (AMD EPYC).", "r²SCAN single point in our DFT code, 16 runs (160 atoms): 99 to 412 s each on 16 vCPUs (AMD EPYC).", "HSE06 single point in our DFT code, 10 runs (160 atoms): 154 to 219 s each on 32 vCPUs (AMD EPYC).", "r²SCAN relaxation in our DFT code, 4 runs (320 atoms): 195 to 344 s each on 32 vCPUs (AMD EPYC).", "r²SCAN band edges of a bulk crystal in our DFT code, 4 runs (2 to 8 atoms): 2 to 16 s each on 16 vCPUs (AMD EPYC).", "HSE06 band edges of a bulk crystal in our DFT code, 2 runs (2 to 8 atoms): 8 to 33 s each on 16 vCPUs (AMD EPYC)."]}